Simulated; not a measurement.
{"formula": "Rb2PbI2F2", "space_group": "I4/mmm", "property": "effective masses", "method": {"name": "r²SCAN+rVV10 without spin–orbit coupling or phonons, as the bare bands' conductivity masses, averaged over each edge's carriers at 300 K", "program": "The DFT code and BoltzTraP2 26.3.1", "known_error": "Without spin–orbit coupling, masses in compounds of Tl, Pb, Bi, Po or At can be far off, and in our tests on two lead chalcogenides were about four times the measured ones or more."}, "notes": ["A carrier's mass is the harmonic mean over directions.", "The distance to the next band is the least at one k-point, among the states within 0.1 eV of the edge.", "Spin–orbit coupling on its heavy atoms can change the masses markedly.", "Coordinates of k are in the reciprocal axes of the conventional cell.", "The remaining notes are on the crystal's structure and ground state.", "Without spin–orbit coupling, the gap in r²SCAN+rVV10 of a halide of Tl or Pb is typically about 10% too narrow.", "With spin–orbit coupling a gap in r²SCAN+rVV10 is usually too narrow, so it needn't be nearer the real one than the gap without."], "values": {"electron_mass_mₑ": 0.82, "electron_masses_by_direction_mₑ": {"in the ab plane": 0.66, "along c": 1.5}, "electron_density_of_states_mass_mₑ": 1.3, "effective_density_of_conduction_states_at_300_K_per_cm3": 3.5e+19, "conduction_bottom_at": "zone-boundary point k = (0.5, 0.5, 0)", "distance_to_the_next_conduction_band_eV": 0.0, "hole_mass_mₑ": 1.9, "hole_masses_by_direction_mₑ": {"in the ab plane": 1.3, "along c": 23}, "hole_density_of_states_mass_mₑ": 3.0, "effective_density_of_valence_states_at_300_K_per_cm3": 1.3e+20, "valence_top_at": "zone-boundary point k = (0.5, 0.5, 0.5)", "distance_to_the_next_valence_band_eV": 0.56}, "structure": {"cell": {"a": 4.899, "c": 18.137}, "sites": [["Rb", "4e", 0, 0, 0.3858], ["Pb", "2a", 0, 0, 0], ["I", "4e", 0, 0, 0.1764], ["F", "4c", 0, 0.5, 0]], "relaxed_in": "r²SCAN+rVV10", "starting_structure": "a calculated one from the Alexandria database"}, "ground_state": {"method": "r²SCAN+rVV10", "program": "dft", "energy_above_hull_meV_per_atom": 48, "magnetic_order": "none"}, "notes_on_the_results": {"notes": ["The valence band comes within 0.02 eV of its top at the zone-boundary point k = (0.5, 0.5, 0) too."]}, "run_times": {"this_property": ["r²SCAN+rVV10 single point with band energies, 2 runs (7 atoms, 75 k-points): 11 s (bands at 30 k-points) and 11 s (bands at 27 k-points) on 4 vCPUs (Intel Xeon).", "r²SCAN+rVV10 single point with band energies, 4 runs (7 atoms, 75 k-points): from 8 s (bands at 249 k-points) to 16 s (bands at 320 k-points) on 16 vCPUs (Intel Xeon), summing to 50 s.", "BoltzTraP2, band interpolation and Boltzmann transport (7 atoms, 5 bands, 454 irreducible k-points): 16 s on 4 vCPUs (AMD EPYC).", "Together these used 16 vCPU-minutes."]}}